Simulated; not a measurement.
{"formula": "CoFeCrO4", "space_group": "Imma", "property": "band gap", "method": {"name": "HSE06, without phonons or spin–orbit coupling", "program": "dft", "known_error": "In our tests on 44 magnetic insulators of 3d metals, HSE06 missed the measured gap, mostly an edge of absorption, by 0.7 eV on average, and was usually too wide."}, "notes": ["The least direct gap is taken within one spin.", "Excitations within a partly filled d shell can absorb light far below this gap.", "Coordinates of k are in the reciprocal axes of the conventional cell.", "The remaining notes are on the crystal's structure and ground state.", "r²SCAN+U can choose the wrong magnetic order, or give one to a crystal that really has none."], "caution": "The crystal's structure or ground state is in some doubt; see the notes after the results.", "values": {"band_gap_eV": 2.67, "gap_type": "between opposite spins", "valence_top_at": "zone-boundary point k = (0, 0, 1)", "conduction_bottom_at": "Γ", "least_direct_gap_eV": 2.88, "least_direct_gap_at": "Γ", "sizes_of_the_largest_moments_within_atomic_spheres_μB": {"Fe": 3.79, "Co": 2.56, "Cr": 2.42}}, "structure": {"cell": {"a": 5.852, "b": 5.922, "c": 8.415}, "sites": [["Co", "4c", 0.25, 0.25, 0.25], ["Fe", "4e", 0, 0.25, 0.6331], ["Cr", "4a", 0, 0, 0], ["O", "8h", 0, 0.0067, 0.2355], ["O", "8i", 0.23, 0.25, -0.0006]], "relaxed_in": "r²SCAN+U (U = 2.3 eV on Co, 2.5 eV on Fe and 1 eV on Cr)", "starting_structure": "a calculated one from the Materials Project"}, "ground_state": {"method": "r²SCAN+U", "program": "dft", "energy_above_hull_meV_per_atom": 15, "band_gap_eV": 1.86, "magnetic_order": "ferrimagnetic"}, "notes_on_the_results": {"notes": ["The valence top is in the minority spin, and the conduction bottom in the other.", "The remaining notes are on the crystal's structure and ground state.", "Another structure of this formula, one from OQMD in space group P4_122, lies 7 meV per atom below the crystal."]}, "run_times": {"this_property": ["HSE06 single point with band energies (14 atoms, 48 k-points, bands at 5 k-points, spin-polarised): 50 s on 16 vCPUs (AMD EPYC)."]}}